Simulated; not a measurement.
{"formula": "C6H2Cl2INO2", "space_group": "Pnma", "property": "orbital make-up of the electronic states", "method": {"name": "r²SCAN+rVV10, with Löwdin's projections of the states", "program": "our DFT code", "known_error": "In our tests on 61 crystals, our DFT code and VASP agreed within 0.05 eV on a centre and 1 point on a share nine times in ten, but another choice of orbitals often changes a share by 10 to 60% of itself, and typically moves a centre by 0.1 eV, or by 0.3 for an early metal's d and 0.7 for a metal's p."}, "notes": ["Our DFT code projects the states on free atoms' orbitals, made orthogonal by Löwdin's method, and our own script averages over energy, so counts and shares are approximate.", "A shell's centre is the mean energy of the middle 80% of its filled states, over all its element's atoms, and its marks are the means around their 10% and 90% points. Its count includes its share of the bonds, so a formally empty shell has one too.", "What a shell has below the lowest energy that is counted, as in the 2s bands of N, O and F, is left out, so its count can be short.", "Energies are from the valence-band top, and states are counted down to −12 eV. A shell may have gaps between its marks, so its centre is a mean and needn't be a level. Weight in a distant band can pull a mark far out, and the centre too.", "The shares of the highest filled and the lowest empty state are means over any states that are degenerate with them. Those within 0.3 eV can differ, since a flatter band nearby can outweigh that state.", "The rest of the states lies in shells that aren't named, such as most elements' outer s, or in no orbital, as between the atoms.", "These states are calculated without spin–orbit coupling, which would split I 5p.", "The remaining notes are on the crystal's structure and ground state.", "In a crystal of molecules, the gap in r²SCAN+rVV10 was typically 35 to 45% narrower than by G₀W₀ in our tests."], "structure": {"cell": {"a": 8.718, "b": 6.819, "c": 14.222}, "sites": [["C", "4c", 0.0074, 0.25, 0.0014], ["C", "4c", 0.2181, 0.25, 0.5836], ["C", "4c", 0.2361, 0.25, 0.487], ["C", "4c", 0.351, 0.25, 0.6372], ["C", "4c", 0.3771, 0.25, 0.4411], ["C", "4c", 0.4949, 0.25, 0.5958], ["H", "4c", 0.0968, 0.25, 0.861], ["H", "4c", 0.1056, 0.25, 0.6154], ["O", "8d", 0.0405, 0.0911, 0.4085], ["N", "4c", 0.0945, 0.25, 0.43], ["I", "4c", 0.3944, 0.25, 0.2951], ["Cl", "4c", 0.1894, 0.25, 0.0484], ["Cl", "4c", 0.3414, 0.25, 0.7581]], "relaxed_in": "r²SCAN+rVV10", "starting_structure": "a measured one from the Crystallography Open Database"}, "values": {"filled_shells": {"C 2p": {"electrons_per_atom": 2.6, "centre_eV": -5.1, "lower_mark_eV": -9.6, "upper_mark_eV": -1.0}, "H 1s": {"electrons_per_atom": 0.6, "centre_eV": -5.98, "lower_mark_eV": -9.1, "upper_mark_eV": -4.2}, "O 2p": {"electrons_per_atom": 4.3, "centre_eV": -4.1, "lower_mark_eV": -8.7, "upper_mark_eV": -1.7}, "N 2p": {"electrons_per_atom": 1.8, "centre_eV": -8.14, "lower_mark_eV": -9.4, "upper_mark_eV": -6.6}, "I 5p": {"electrons_per_atom": 4.8, "centre_eV": -1.4, "lower_mark_eV": -4.3, "upper_mark_eV": -0.2}, "Cl 3p": {"electrons_per_atom": 5.0, "centre_eV": -3.14, "lower_mark_eV": -6.4, "upper_mark_eV": -1.2}}, "shares_within_0.3_eV_of_the_valence_band_top_percent": {"I 5p": 44, "C 2p": 37, "Cl 3p": 16, "O 2p": 2, "the rest": 1}, "shares_within_0.3_eV_of_the_conduction_band_bottom_percent": {"O 2p": 54, "N 2p": 38, "C 2p": 2, "Cl 3p": 1, "I 5p": 1, "the rest": 4}, "shares_of_the_highest_filled_state_percent": {"C 2p": 43, "I 5p": 38, "Cl 3p": 17, "O 2p": 1, "the rest": 1}, "shares_of_the_lowest_empty_state_percent": {"O 2p": 54, "N 2p": 38, "C 2p": 1, "I 5p": 1, "Cl 3p": 1, "the rest": 5}}, "ground_state": {"method": "r²SCAN+rVV10", "program": "our DFT code", "energy_above_hull_meV_per_atom": 486, "magnetic_order": "none"}, "run_times": {"this_property": ["Our DFT code, r²SCAN+rVV10 single point with density of states (56 atoms, 36 k-points, 224-point k-mesh for the density of states): 2.9 min on 16 vCPUs (Intel Xeon)."]}}